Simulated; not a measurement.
{"formula": "Zr6C2O3N", "space_group": "C2/m", "property": "Bader charges", "method": {"name": "r²SCAN, with Bader's analysis of the density", "program": "our DFT code", "known_error": "In our tests on over 100 crystals, our DFT code's and VASP's mean charges of an element differed by 0.01 e in the median, and by about 0.3 e at most, in perchlorates, where our DFT code's match a calculation with all the electrons."}, "notes": ["A Bader charge is not an oxidation state: in a salt it's usually smaller, and in an alloy it also counts how the atoms share the space.", "Our own script averages the atoms' charges, and gives any maximum of the density on a bond between two like atoms of a non-metal or metalloid to those atoms.", "Electrons between the atoms, as in an electride, count as an atom's unless the density has a maximum there."], "structure": {"cell": {"a": 5.663, "b": 9.807, "c": 5.715, "beta": 109.3}, "sites": [["Zr", "4i", 0.241, 0, 0.2286], ["Zr", "8j", 0.2443, 0.3321, 0.2294], ["C", "4g", 0, 0.1666, 0], ["O", "2c", 0, 0, 0.5], ["O", "4h", 0, 0.332, 0.5], ["N", "2b", 0, 0.5, 0]], "relaxed_in": "r²SCAN", "starting_structure": "a calculated one from the Alexandria database"}, "values": {"mean_charges_e": {"Zr": 1.85, "C": -2.27, "O": -1.53, "N": -1.99}, "mean_basin_volumes_Å3": {"Zr": 12.2, "C": 13.6, "O": 12.3, "N": 12.4}}, "ground_state": {"method": "r²SCAN", "program": "our DFT code", "energy_above_hull_meV_per_atom": 66, "magnetic_order": "none"}, "run_times": {"this_property": ["Our DFT code, r²SCAN single point with Bader charges (12 atoms, 576 k-points): 12 s on 16 vCPUs (AMD EPYC)."]}}